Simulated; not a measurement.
{"formula": "PbZrGeO5", "space_group": "C2/c", "property": "effective masses", "method": {"name": "r²SCAN without spin–orbit coupling or phonons, as the bare bands' conductivity masses, averaged over each edge's carriers at 300 K", "program": "The DFT code and BoltzTraP2 26.3.1", "known_error": "Without spin–orbit coupling, masses in compounds of Tl, Pb, Bi, Po or At can be far off, and in our tests on two lead chalcogenides were about four times the measured ones or more."}, "notes": ["A carrier's mass is the harmonic mean over directions.", "The distance to the next band is the least at one k-point, among the states within 0.1 eV of the edge.", "Spin–orbit coupling on its heavy atoms can change the masses markedly.", "Coordinates of k are in the reciprocal axes of the conventional cell.", "The remaining notes are on the crystal's structure and ground state.", "The gap in r²SCAN is typically 20 to 30% too narrow, by our tests.", "With spin–orbit coupling a gap in r²SCAN is usually too narrow, so it needn't be nearer the real one than the gap without."], "structure": {"cell": {"a": 7.042, "b": 9.435, "c": 7.589, "beta": 113.99}, "sites": [["Pb", "4e", 0, 0.3218, 0.25], ["Zr", "4a", 0, 0, 0], ["Ge", "4e", 0, 0.6823, 0.25], ["O", "4e", 0, 0.0758, 0.25], ["O", "8f", 0.0998, 0.2091, 0.6165], ["O", "8f", 0.1914, 0.4281, 0.9127]], "relaxed_in": "r²SCAN", "starting_structure": "a calculated one from the Alexandria database"}, "values": {"electron_mass_mₑ": 1.1, "electron_masses_by_direction_mₑ": {"at 6° from the normal to the ab plane": 0.67, "at 6° from a": 1.0, "along b": 5.2}, "electron_density_of_states_mass_mₑ": 2.8, "effective_density_of_conduction_states_at_300_K_per_cm3": 1.2e+20, "conduction_bottom_at": "near k = (0.35, 0, −0.43)", "distance_to_the_next_conduction_band_eV": 0.57, "hole_mass_mₑ": 1.1, "hole_masses_by_direction_mₑ": {"along b": 0.76, "at 19° from the normal to the bc plane": 1.1, "at 19° from c": 2.5}, "hole_density_of_states_mass_mₑ": 1.2, "effective_density_of_valence_states_at_300_K_per_cm3": 3.5e+19, "valence_top_at": "Γ", "distance_to_the_next_valence_band_eV": 0.7}, "ground_state": {"method": "r²SCAN", "program": "dft", "energy_above_hull_meV_per_atom": 21, "magnetic_order": "none"}, "run_times": {"this_property": ["r²SCAN single point with band energies, 5 runs (16 atoms, 45 k-points): from 10 s (bands at 88 k-points) to 27 s (bands at 320 k-points) on 16 vCPUs, summing to 86 s.", "r²SCAN single point with band energies (16 atoms, 45 k-points, bands at 1 k-point): 9 s on 4 vCPUs (Intel Xeon).", "BoltzTraP2, band interpolation and Boltzmann transport (16 atoms, 4 bands, 600 irreducible k-points): 7 s on 4 vCPUs (AMD EPYC).", "Together these used 24 vCPU-minutes."]}}